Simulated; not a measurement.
{"formula": "Nb4Mo2Al3C3", "space_group": "C2/c", "property": "plasma frequency and Fermi velocity", "method": {"name": "r²SCAN", "program": "The DFT code and BoltzTraP2 26.3.1", "known_error": "In our tests on 28 metals, its plasma frequencies missed the measured ones by 13% in the median and were mostly too high, most of all in the magnets Fe and FeSn, at 1.7 and 2.6 times the measured."}, "notes": ["BoltzTraP2 interpolated the bands from 468 irreducible k-points. The sums over the Fermi surface are at 300 K, without spin–orbit coupling. The plasma frequency is Drude's, unscreened. All electrons are taken to have one mean free path λ, which isn't calculated. Correlations that make electrons heavier are left out."], "values": {"plasma_frequency_eV": 3.61, "rms_fermi_velocity_1e5_m_per_s": 4.6, "resistivity_times_mean_free_path_1e-16_ohm_m2": 18.4, "lowest_plasma_frequency_eV": 2.19, "highest_plasma_frequency_eV": 4.2, "resistivity_times_mean_free_path_along_best_axis_1e-16_ohm_m2": 14.3, "resistivity_times_mean_free_path_along_worst_axis_1e-16_ohm_m2": 38.3}, "structure": {"cell": {"a": 9.252, "b": 5.339, "c": 14.011, "beta": 102.76}, "sites": [["Nb", "8f", 0.1139, 0.084, 0.0914], ["Nb", "8f", 0.2198, 0.0831, 0.4085], ["Mo", "8f", 0.0544, 0.417, 0.9148], ["Al", "4e", 0, 0.8901, 0.25], ["Al", "8f", 0.1531, 0.4306, 0.2501], ["C", "4c", 0.25, 0.25, 0], ["C", "8f", 0.0838, 0.2483, 0.5]], "relaxed_in": "r²SCAN", "starting_structure": "a calculated one from the Open Quantum Materials Database"}, "ground_state": {"method": "r²SCAN", "program": "dft", "energy_above_hull_meV_per_atom": 78, "magnetic_order": "none"}, "notes_on_the_results": {"notes": ["The plasma frequency is 4.20 eV along a, 4.09 along b and 2.19 normal to the ab plane, with a root mean square of 3.61. On their own k-mesh, these sums have 0.33 states per eV and atom at the Fermi level.", "The resistivity times λ is 14.3 × 10⁻¹⁶ Ω m² at 2° from a, 14.9 along b and 38.3 at 2° from the normal to the ab plane, with a harmonic mean of 18.4."]}, "run_times": {"this_property": ["r²SCAN single point with band energies, 5 runs (24 atoms, 144 k-points): from 16 s (bands at 164 k-points) to 54 s (bands at 320 k-points) on 16 vCPUs, summing to 2.6 min.", "BoltzTraP2, band interpolation and Boltzmann transport, 3 runs (24 atoms, 10 bands): from 3 s (70 irreducible k-points) to 4 s (468 irreducible k-points) on 4 vCPUs (AMD EPYC), summing to 11 s.", "Together these used 42 vCPU-minutes."]}}